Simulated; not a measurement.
{"formula": "C16H20N8O8Zn", "space_group": "P-1", "property": "band gap", "method": {"name": "HSE06, without phonons or spin–orbit coupling, but for the values that name the coupling", "program": "dft", "known_error": ""}, "notes": ["HSE06's band edges were sought on its k-mesh, at points where the ground state's bands lie at or near their edges, and where its own levels pointed to a narrower gap. So a place that symmetry doesn't fix is usually taken from those bands, and is only rough.", "Coordinates of k are in the reciprocal axes of the conventional cell."], "values": {"band_gap_eV": 3.91, "gap_type": "indirect", "valence_top_at": "zone-boundary point k = (−0.5, 0.5, 0.5)", "conduction_bottom_at": "near k = (0.02, 0.17, 0.03)", "least_direct_gap_eV": 4.04, "least_direct_gap_at": "near k = (0.23, −0.5, 0.21)", "band_gap_with_spin_orbit_eV": 3.91}, "structure": {"cell": {"a": 7.596, "b": 7.894, "c": 9.64, "alpha": 94.2, "beta": 106.75, "gamma": 114.35}, "sites": [["Zn", "1a", 0, 0, 0], ["C", "2i", 0.0263, 0.2975, 0.282], ["C", "2i", 0.0254, 0.1162, 0.5754], ["C", "2i", 0.1507, 0.0689, 0.5051], ["C", "2i", 0.1817, 0.4699, 0.3684], ["C", "2i", 0.29, 0.3528, 0.2163], ["C", "2i", 0.365, 0.6654, 0.9675], ["C", "2i", 0.4022, 0.3232, 0.1279], ["C", "2i", 0.4495, 0.1809, 0.9524], ["O", "2i", 0.0589, 0.2573, 0.6655], ["O", "2i", 0.1249, 0.8369, 0.1318], ["O", "2i", 0.3369, 0.1543, 0.5166], ["O", "2i", 0.4827, 0.9246, 0.6702], ["N", "2i", 0.0956, 0.2247, 0.1883], ["N", "2i", 0.3048, 0.1755, 0.0122], ["N", "2i", 0.3476, 0.5025, 0.3252], ["N", "2i", 0.398, 0.5768, 0.8568], ["H", "2i", 0.0614, 0.7966, 0.207], ["H", "2i", 0.129, 0.7755, 0.7178], ["H", "2i", 0.1885, 0.5711, 0.4536], ["H", "2i", 0.216, 0.6148, 0.9792], ["H", "2i", 0.2713, 0.9187, 0.1901], ["H", "2i", 0.2864, 0.4564, 0.777], ["H", "2i", 0.4141, 0.0745, 0.8584], ["H", "2i", 0.4373, 1.0076, 0.6164], ["H", "2i", 0.4507, 0.1139, 0.3904], ["H", "2i", 0.4871, 0.6236, 0.371]], "relaxed_in": "r²SCAN+rVV10", "starting_structure": "a measured one from the Crystallography Open Database"}, "ground_state": {"method": "r²SCAN+rVV10", "program": "dft", "energy_above_hull_meV_per_atom": 180, "band_gap_eV": 3.16, "magnetic_order": "none"}, "notes_on_the_results": {"notes": ["Spin–orbit coupling doesn't change the gap in r²SCAN on this structure, and so is taken not to change HSE06's."]}, "run_times": {"this_property": ["HSE06 single point with band energies (53 atoms, 12 k-points, bands at 9 k-points): 32 s on 16 vCPUs (AMD EPYC).", "r²SCAN single point, 2 runs (53 atoms): 8 s (3×3×3 k-mesh) and 16 s (90 k-points) on 16 vCPUs (AMD EPYC).", "r²SCAN single point with band energies, 3 runs (53 atoms, 3×3×3 k-mesh): from 12 s (bands at 15 k-points) to 23 s (bands at 107 k-points) on 16 vCPUs (AMD EPYC), summing to 52 s.", "r²SCAN+SOC single point with band energies (53 atoms, 3×3×3 k-mesh, with a search for the band edges over many further k-points): 27 s on 16 vCPUs (AMD EPYC).", "Together these used 36 vCPU-minutes.", "Of these, the runs added for a study of the band edges with spin–orbit coupling (methods run: r²SCAN, r²SCAN+SOC) used 27 vCPU-minutes.", "A calculation may also rest on runs that weren't added for it."]}}